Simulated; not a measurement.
{"formula": "Ti6CO2", "space_group": "Pnnm", "property": "plasma frequency and Fermi velocity", "method": {"name": "r²SCAN", "program": "The DFT code and BoltzTraP2 26.3.1", "known_error": "In our tests on 28 metals, its plasma frequencies missed the measured ones by 13% in the median and were mostly too high, most of all in the magnets Fe and FeSn, at 1.7 and 2.6 times the measured."}, "notes": ["BoltzTraP2 interpolated the bands from 1110 irreducible k-points. The sums over the Fermi surface are at 300 K, without spin–orbit coupling. The plasma frequency is Drude's, unscreened. All electrons are taken to have one mean free path λ, which isn't calculated. Correlations that make electrons heavier are left out."], "structure": {"cell": {"a": 4.769, "b": 5.206, "c": 8.977}, "sites": [["Ti", "4g", 0.2527, 0.33, 0], ["Ti", "8h", 0.2474, 0.3319, 0.333], ["C", "2a", 0, 0, 0], ["O", "4f", 0, 0.5, 0.1632]], "relaxed_in": "r²SCAN", "starting_structure": "a calculated one from the Alexandria database"}, "values": {"plasma_frequency_eV": 2.16, "rms_fermi_velocity_1e5_m_per_s": 1.81, "resistivity_times_mean_free_path_1e-16_ohm_m2": 20.9, "lowest_plasma_frequency_eV": 1.76, "highest_plasma_frequency_eV": 2.42, "resistivity_times_mean_free_path_along_best_axis_1e-16_ohm_m2": 16.4, "resistivity_times_mean_free_path_along_worst_axis_1e-16_ohm_m2": 34.4}, "ground_state": {"method": "r²SCAN", "program": "dft", "energy_above_hull_meV_per_atom": 30, "magnetic_order": "none"}, "notes_on_the_results": {"notes": ["The plasma frequency is 2.42 eV along b, 2.25 along a and 1.76 along c, with a root mean square of 2.16. On their own k-mesh, these sums have 0.68 states per eV and atom at the Fermi level.", "The resistivity times λ is 16.4 × 10⁻¹⁶ Ω m² along b, 18.8 along a and 34.4 along c, with a harmonic mean of 20.9."]}, "run_times": {"this_property": ["r²SCAN single point with band energies, 7 runs (18 atoms, 192 k-points): from 13 s (bands at 165 k-points) to 48 s (bands at 1,110 k-points) on 16 vCPUs (AMD EPYC), summing to 3.1 min.", "BoltzTraP2, band interpolation and Boltzmann transport, 4 runs (18 atoms): from 3 s (9 bands, 72 irreducible k-points) to 8 s (10 bands, 1,110 irreducible k-points) on 4 vCPUs (AMD EPYC), summing to 18 s.", "Together these used 51 vCPU-minutes."]}}